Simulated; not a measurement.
{"formula": "Ca3AuN", "space_group": "Pm-3m", "property": "optical response and colour of a metal", "method": {"name": "r²SCAN", "program": "dft", "known_error": "In our tests on 21 metals, its reflectance near 633 nm missed the measured one by 4 percentage points in the median, but by 19 to 28 in copper, TiN and AuAl₂, and in an earlier test by 38 in VN."}, "notes": ["The spectrum is that of independent particles, without local fields or spin–orbit coupling. The free electrons' damping isn't calculated, but taken as 0.1 eV. The transitions between bands are smeared by 0.1 eV, and their lifetimes, which would smooth peaks and dips, are left out.", "A reflectance is a flat surface's at normal incidence, and the colour is that of its mirror reflection in daylight. They and ε are means over polarisations. The film is free-standing and has that mean ε, and the sunlight is AM1.5G. The sphere is far smaller than the wavelength, and a value for a range is a mean over photon energy. The dip is the lowest clear local minimum from 390 to 750 nm, and its place is only rough.", "r²SCAN puts the filled d bands of Au too high, so any transitions from them begin too low, in a true metal by some tenths of an eV.", "The lowest plasmon is taken as the first energy at which ε₁ rises through zero with an ε₂ under 2, or under 5 if that zero is sharp. The strongest peak of energy loss can lie far higher."], "values": {"unscreened_plasma_energy_of_free_electrons_eV": 3.5, "lowest_plasmon_eV": 6.78, "interband_onset_eV": null, "reflectance_percent": {"450 nm": 29, "550 nm": 12, "633 nm": 21, "650 nm": 25}, "permittivity_at_633_nm": {"ε1": 0.11, "ε2": 2.5}, "dip_in_reflectance": {"wavelength_nm": 580, "reflectance_percent": 10}, "interband_ε2": {"0.5 eV": 68, "0.75 eV": 16, "1 eV": 6.3, "1.25 eV": 3.8, "1.5 eV": 3.2, "2 eV": 2.1, "3 eV": 6.1, "5 eV": 4.1}, "colour_CIELAB": {"L*": 45, "a*": 15, "b*": -25, "C*": 29}, "sunlight_absorbed_by_an_opaque_piece_percent": 53, "daylight_through_a_10_nm_film_percent": 77, "absorption_of_a_small_sphere_in_water_um2_per_um3": {"400 to 700 nm": 19, "700 to 1350 nm": 25}, "mean_interband_ε2_from_800_to_2500_nm": 13}, "structure": {"cell": {"a": 4.804}, "sites": [["Ca", "3c", 0, 0.5, 0.5], ["Au", "1a", 0, 0, 0], ["N", "1b", 0.5, 0.5, 0.5]], "relaxed_in": "r²SCAN", "starting_structure": "a measured one from the Crystallography Open Database"}, "ground_state": {"method": "r²SCAN", "program": "dft", "energy_above_hull_meV_per_atom": 34, "magnetic_order": "none"}, "notes_on_the_results": {"notes": ["The mean ε₁ first rises through zero at 1.94 eV, but with an ε₂ of 2.6 that is too damped to count as a plasmon. With such a loss a zero counts only if its width is under a fifth of its energy, and this one's width is 0.81 eV. The lowest zero that is sharp, or has little loss, is the plasmon at 6.78 eV.", "Up to 8 eV, the mean ε₂ of the transitions between bands has local peaks of 75 at 0.4 eV, 6.7 at 2.8 eV, 6.5 at 4.4 eV and 6.0 at 5.5 eV. It is already over 1 at 0.3 eV, the lowest energy that is looked at, so no onset is given. A clear window, in which it stays under 1 just above the plasmon, is looked for only where the plasmon lies under 5 eV.", "Between 0.5 and 5 eV, a small sphere of it in water absorbs with its most prominent peak at 1.60 eV, where its cross-section for each volume is 51 μm² per μm³ and ε is −2.8 + 3.2i. The sphere's plasmon needs ε₁ near −3.5 and a small ε₂.", "The remaining notes are on the crystal's structure and ground state.", "Spin–orbit coupling takes the ground state's density of states at the Fermi level from 0.49 to 0.38 per eV per atom."]}, "run_times": {"this_property": ["r²SCAN single point with independent-particle optics (5 atoms, 9×9×9 k-mesh, 47 empty bands): 2.7 min on 4 vCPUs (AMD EPYC)."]}}